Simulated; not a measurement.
{"formula": "Ti2Nb3Si4", "space_group": "P2_1/c", "property": "orbital make-up of the electronic states", "method": {"name": "r²SCAN, with Löwdin's projections of the states", "program": "our DFT code", "known_error": "In our tests on 61 crystals, our DFT code and VASP agreed within 0.05 eV on a centre and 1 point on a share nine times in ten, but another choice of orbitals often changes a share by 10 to 60% of itself, and typically moves a centre by 0.1 eV, or by 0.3 for an early metal's d and 0.7 for a metal's p."}, "notes": ["Our DFT code projects the states on free atoms' orbitals, made orthogonal by Löwdin's method, and our own script averages over energy, so counts and shares are approximate.", "A shell's centre is the mean energy of the middle 80% of its filled states, over all its element's atoms, and its marks are the means around their 10% and 90% points. Its count includes its share of the bonds, so a formally empty shell has one too.", "Energies are from the Fermi level, and states are counted down to −17 eV. A shell may have gaps between its marks, so its centre is a mean and needn't be a level. Weight in a distant band can pull a mark far out, and the centre too.", "Densities of states are of both spins, and are converged to about 5%, except beside narrow peaks and in dips. Those at the Fermi level are averaged over about 0.1 eV, so beside a steep edge they take in its tail.", "The rest of the states lies in shells that aren't named, such as most elements' outer s, or in no orbital, as between the atoms. Most metals' empty p shells aren't projected on, so their neighbours' counts and shares take in part of that weight."], "structure": {"cell": {"a": 6.748, "b": 6.776, "c": 6.563, "beta": 109.3}, "sites": [["Ti", "4e", 0.3135, 0.172, 0.4393], ["Nb", "2a", 0, 0, 0], ["Nb", "4e", 0.2494, 0.6816, 0.2554], ["Si", "4e", 0.0207, 0.1279, 0.6301], ["Si", "4e", 0.4257, 0.5282, 0.6489]], "relaxed_in": "r²SCAN", "starting_structure": "a calculated one from the Alexandria database"}, "values": {"filled_shells": {"Ti 3d": {"electrons_per_atom": 2.9, "centre_eV": -2.09, "lower_mark_eV": -5.1, "upper_mark_eV": -0.6}, "Nb 4d": {"electrons_per_atom": 4.5, "centre_eV": -2.93, "lower_mark_eV": -6.6, "upper_mark_eV": -1.0}, "Si 3p": {"electrons_per_atom": 2.9, "centre_eV": -3.83, "lower_mark_eV": -6.8, "upper_mark_eV": -1.9}}, "states_at_the_fermi_level_per_eV_per_atom": 0.37, "mean_states_per_eV_per_atom_in_ranges_from_the_fermi_level": {"−1.5 to 0 eV": 0.41, "−0.3 to 0 eV": 0.34, "0 to 0.3 eV": 0.51, "0 to 1.5 eV": 0.89}, "shares_at_the_fermi_level_percent": {"Nb 4d": 44, "Ti 3d": 42, "Si 3p": 8, "the rest": 6}, "states_at_the_fermi_level_per_eV_per_atom_of_its_element": {"Ti 3d": 0.71, "Nb 4d": 0.49, "Si 3p": 0.07}}, "ground_state": {"method": "r²SCAN", "program": "our DFT code", "energy_above_hull_meV_per_atom": 47, "magnetic_order": "none"}, "notes_on_the_results": {"notes": ["Within 1.5 eV of the Fermi level the density of states, per eV and atom and averaged over about 0.1 eV, is highest (1.19) at +0.95 eV. Within 1.5 eV of the Fermi level it is lowest (0.16) at −0.40 eV."]}, "run_times": {"this_property": ["Our DFT code, r²SCAN single point with density of states (18 atoms, 6×6×6 k-mesh, 1,210-point k-mesh for the density of states): 60 s on 16 vCPUs (AMD EPYC)."]}}